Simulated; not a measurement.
{"material": "amorphous SiO₂/largely crystalline HfO₂ with an oxide layer of 75% Be and 25% Sr", "family": "dipole layers between amorphous silica and largely crystalline hafnia", "design": {"dopant": "Be", "codopant": "Sr", "share": 25}, "added_cations_1e14_per_cm2": {"Be": 5.44, "Sr": 1.81}, "method": "Learned potentials made this structure. NEP89 quenched the two films, and PET-MAD relaxed them, and then, with every mass set to 25 u, melted the middle of the stack at 5000 K, held it at 3200 K for 4.5 ps, cooled it to 1400 K in 9 ps and then to 100 K, and relaxed it. r²SCAN at 500 eV (PAW, Γ point, dipole correction) then relaxed it for up to 12 steps, towards 0.12 eV/Å. Atoms tagged 0 stayed where the potentials put them, and those tagged 2 moved as one body. The undoped stacks' and crystalline oxides' values were calculated beforehand in the DFT code, with the same PAW files. A threshold shift is the vacuum step of a blank, which is the same stack with a layer of HfO₂, less this stack's.", "check_against_measurements": "This method missed its check: for six elements, differences between mean shifts were 0.32 V off, where 0.25 was allowed and predicting no change gives 0.44. That supports a large change's direction, and not its size. The other quantities are unchecked. No measured shift was compared for Be. Measured with Sr alone, in other stacks: the most negative of five caps of unknown dose (Kirsch et al., Applied Physics Letters, 2008), whose shifts were 0.25 to 0.6 V in size (Sivasubramani et al., VLSI Symposium 2007).", "limits": "There is no silicon channel, gate metal or fixed charge, and the layer was put at the interface by hand. The potentials have no explicit long-range electrostatics. PET-MAD's energies favour large dipoles more than r²SCAN's do, so it probably exaggerates differences between layers. The slab's free faces can set its gap. The melt's height is fixed by an assumed volume for each oxide, which the added thickness mostly repeats.", "note": "This is one small glass. Its step scatters from glass to glass by 0.6 to 1.2 V, depending on the layer, so only the mean of many is a prediction. A state's shares are as the DFT code divides it among the atoms, and another division would give other shares.", "zero_of_the_shifts": "The blank only adds HfO₂ to HfO₂, which should shift nothing, yet its vacuum step lies 0.26 ± 0.05 V from that of the stack with no layer, for an unknown cause. So the zero of these shifts is unsure by about that much, and those from the blank were mostly more negative than the measured ones.", "threshold_shift_of_all_cells_V": {"mean": -0.321, "standard_error": 0.072, "cells": 128, "mean_from_the_stack_with_no_layer": -0.056}, "r2SCAN": {"vacuum_step_hafnia_less_silica_eV": -2.521, "slab_gap_eV": 3.997, "highest_filled_state_shares": {"O": 0.96, "Si": 0.03, "Hf": 0.0, "Be": 0.01, "Sr": 0.0}, "lowest_empty_state_shares": {"O": 0.42, "Si": 0.0, "Hf": 0.57, "Be": 0.01, "Sr": 0.0}, "threshold_shift_V": 0.577, "largest_force_left_eV_per_angstrom": 0.078, "dopants": {"Be": {"effective_coordination_number": 3.07, "oxygen_bond_angstrom": 1.578, "share_of_its_oxygens_on_Si": 0.39, "share_of_its_oxygens_on_Hf": 0.89}, "Sr": {"effective_coordination_number": 5.86, "oxygen_bond_angstrom": 2.573, "share_of_its_oxygens_on_Si": 0.36, "share_of_its_oxygens_on_Hf": 0.82}}, "Si_O_Si_bridges": 43, "oxygens_on_one_Si": 11, "O_O_bonds": 0}, "structure_from_the_learned_potentials": {"cell_angstrom": [10.5, 10.5, 28.0], "elements": "O O O O O Si Si O Si Si Si Si O O O O O O Si O O O Si O Si Si O Si Si O O O O O O Si O O O O Si O O O O Si Si Si O O O Si Si Si O O O O O O O Si O O O Si O O Si Si O O Hf Hf O Hf Hf O Hf O O O O O Hf O O O O Hf O O Hf Hf Hf Hf Hf O Hf O O Hf Hf O O O O O O O O Hf O O Hf O Hf O O O O O Hf O O Hf O O O O O Hf O O O O Hf O Hf O O O Hf O O Be Be Be Sr O Be O Be O O O Sr Be O O", "tags": "1110001010101101001111000100110001011100111010110101001111011100011100002121211222111211111221211111222121112222222222212111111221222111211212221111111111111111", "positions_angstrom": [[7.662, 0.572, 10.139], [1.168, 7.907, 9.563], [9.981, 8.961, 12.689], [3.056, 2.138, 5.319], [9.836, 2.84, 7.612], [6.588, 8.017, 8.569], [9.149, 7.64, 12.223], [6.633, 6.939, 7.365], [2.757, 8.215, 9.397], [5.746, 5.693, 6.877], [5.824, 3.413, 11.321], [9.728, 3.36, 6.058], [9.753, 9.67, 10.317], [7.207, 2.647, 11.794], [7.892, 8.933, 8.414], [1.164, 0.357, 11.88], [4.562, 0.267, 6.487], [6.863, 2.815, 7.552], [6.522, 6.483, 11.476], [3.16, 1.262, 10.667], [2.322, 5.304, 13.101], [6.522, 7.123, 9.937], [1.737, 2.535, 6.153], [1.404, 1.349, 7.229], [3.181, 6.99, 6.732], [0.48, 6.5, 9.923], [0.522, 5.616, 8.561], [4.098, 9.515, 7.353], [10.178, 10.266, 11.765], [5.425, 0.023, 11.206], [2.936, 9.624, 8.505], [5.341, 8.984, 8.242], [10.031, 4.957, 6.183], [1.65, 2.98, 11.896], [1.696, 6.51, 6.331], [1.632, 1.63, 10.975], [3.334, 8.111, 10.887], [0.757, 1.681, 16.981], [3.284, 7.019, 8.367], [5.412, 4.876, 8.238], [2.872, 8.351, 15.159], [0.66, 1.771, 9.694], [5.636, 4.999, 11.293], [1.871, 3.975, 6.921], [8.374, 4.305, 14.529], [6.883, 3.196, 5.957], [8.89, 5.168, 13.237], [1.268, 4.545, 12.162], [3.531, 8.483, 6.23], [10.266, 4.33, 12.854], [0.426, 2.668, 5.197], [4.321, 1.045, 11.776], [5.512, 3.273, 8.352], [0.095, 1.511, 8.185], [9.678, 6.922, 10.827], [7.546, 7.921, 12.081], [1.258, 5.429, 10.848], [9.451, 6.669, 13.526], [6.562, 4.777, 5.828], [4.703, 2.621, 12.233], [9.293, 1.1, 12.079], [8.628, 10.117, 9.241], [9.449, 0.382, 8.087], [4.343, 6.039, 6.152], [8.344, 2.953, 5.35], [7.694, 1.094, 11.699], [5.531, 2.796, 9.857], [5.288, 7.265, 12.312], [0.892, 5.282, 7.023], [4.426, 1.811, 6.11], [4.299, 2.592, 7.533], [5.72, 2.302, 5.262], [7.395, 1.795, 22.373], [0.471, 2.842, 18.627], [2.142, 0.652, 22.792], [0.098, 8.34, 18.65], [3.894, 1.802, 22.372], [5.85, 1.589, 18.73], [2.089, 0.294, 17.451], [2.139, 5.905, 22.8], [0.392, 3.055, 20.794], [9.142, 8.345, 22.742], [6.341, 1.827, 14.81], [6.272, 7.348, 16.847], [4.064, 2.443, 18.784], [5.647, 0.652, 22.796], [2.228, 4.251, 15.471], [5.803, 6.862, 19.212], [1.833, 9.618, 15.324], [7.606, 0.808, 18.421], [3.628, 1.484, 16.989], [0.39, 5.581, 20.985], [3.89, 7.055, 22.37], [5.576, 9.3, 12.861], [9.143, 9.713, 21.263], [7.091, 3.378, 15.774], [5.677, 5.442, 17.678], [9.018, 2.169, 18.864], [2.03, 5.304, 17.194], [9.4, 4.562, 19.242], [9.14, 5.903, 22.803], [0.392, 1.798, 22.373], [5.644, 9.716, 21.267], [6.166, 9.199, 14.802], [5.642, 5.908, 22.799], [8.901, 9.596, 19.174], [0.278, 9.537, 17.147], [2.272, 4.022, 18.796], [7.395, 0.33, 20.975], [5.642, 3.094, 22.747], [9.143, 3.09, 22.755], [2.141, 9.719, 21.264], [2.139, 8.346, 22.736], [0.391, 8.307, 20.783], [7.393, 7.052, 22.372], [0.391, 0.334, 20.977], [9.142, 4.462, 21.28], [7.402, 3.053, 20.794], [5.638, 8.348, 22.742], [3.579, 8.228, 13.695], [3.893, 8.307, 20.784], [8.989, 7.055, 18.251], [4.144, 8.067, 18.679], [3.734, 6.271, 17.778], [4.001, 8.657, 16.407], [7.593, 0.21, 15.171], [7.427, 4.267, 17.611], [7.397, 8.302, 20.786], [3.891, 5.58, 20.987], [7.22, 0.124, 12.968], [3.896, 0.333, 20.98], [5.642, 4.468, 21.277], [2.144, 3.093, 22.747], [9.568, 0.097, 14.965], [7.386, 9.775, 17.075], [2.276, 9.149, 18.887], [0.39, 7.054, 22.369], [5.324, 4.274, 16.006], [7.294, 8.152, 18.525], [9.141, 0.647, 22.793], [2.136, 1.445, 19.118], [7.394, 5.579, 20.986], [2.139, 4.466, 21.276], [3.894, 3.055, 20.79], [0.118, 4.374, 17.182], [9.919, 5.637, 18.198], [8.299, 3.612, 18.729], [2.305, 5.514, 14.571], [10.485, 2.831, 15.067], [5.162, 4.159, 19.073], [3.718, 7.506, 12.228], [4.095, 0.338, 13.23], [5.574, 8.439, 15.998], [7.761, 5.446, 12.127], [2.234, 6.835, 15.458], [0.865, 6.556, 18.241], [3.992, 2.428, 14.713], [0.228, 9.839, 15.602], [8.034, 1.742, 16.596], [5.62, 9.416, 19.075]]}, "structure_after_r2SCAN": {"cell_angstrom": [10.5, 10.5, 28.0], "elements": "O O O O O Si Si O Si Si Si Si O O O O O O Si O O O Si O Si Si O Si Si O O O O O O Si O O O O Si O O O O Si Si Si O O O Si Si Si O O O O O O O Si O O O Si O O Si Si O O Hf Hf O Hf Hf O Hf O O O O O Hf O O O O Hf O O Hf Hf Hf Hf Hf O Hf O O Hf Hf O O O O O O O O Hf O O Hf O Hf O O O O O Hf O O Hf O O O O O Hf O O O O Hf O Hf O O O Hf O O Be Be Be Sr O Be O Be O O O Sr Be O O", "tags": "1110001010101101001111000100110001011100111010110101001111011100011100002121211222111211111221211111222121112222222222212111111221222111211212221111111111111111", "positions_angstrom": [[7.683, 0.599, 10.106], [1.221, 7.904, 9.627], [10.035, 8.942, 12.668], [3.056, 2.138, 5.319], [9.836, 2.84, 7.612], [6.588, 8.017, 8.569], [9.182, 7.631, 12.212], [6.633, 6.939, 7.365], [2.8, 8.218, 9.4], [5.746, 5.693, 6.877], [5.858, 3.406, 11.293], [9.728, 3.36, 6.058], [9.741, 9.65, 10.309], [7.235, 2.647, 11.784], [7.892, 8.933, 8.414], [1.182, 0.348, 11.828], [4.562, 0.267, 6.487], [6.863, 2.815, 7.552], [6.57, 6.475, 11.456], [3.141, 1.322, 10.554], [2.455, 5.34, 12.988], [6.524, 7.123, 9.926], [1.737, 2.535, 6.153], [1.404, 1.349, 7.229], [3.181, 6.99, 6.732], [0.54, 6.481, 9.922], [0.522, 5.616, 8.561], [4.098, 9.515, 7.353], [10.193, 10.252, 11.742], [5.391, 0.026, 11.07], [2.936, 9.624, 8.505], [5.341, 8.984, 8.242], [10.031, 4.957, 6.183], [1.668, 2.951, 11.939], [1.696, 6.51, 6.331], [1.626, 1.643, 10.942], [3.45, 8.106, 10.864], [0.683, 1.615, 16.79], [3.284, 7.019, 8.367], [5.412, 4.876, 8.238], [2.776, 8.332, 15.005], [0.615, 1.811, 9.702], [5.682, 4.987, 11.274], [1.871, 3.975, 6.921], [8.422, 4.232, 14.412], [6.883, 3.196, 5.957], [8.94, 5.176, 13.182], [1.362, 4.554, 12.109], [3.531, 8.483, 6.23], [10.354, 4.414, 12.796], [0.426, 2.668, 5.197], [4.308, 1.06, 11.644], [5.512, 3.273, 8.352], [0.095, 1.511, 8.185], [9.764, 6.867, 10.869], [7.589, 7.91, 12.026], [1.375, 5.383, 10.766], [9.421, 6.684, 13.552], [6.562, 4.777, 5.828], [4.707, 2.613, 12.16], [9.312, 1.091, 12.079], [8.628, 10.114, 9.226], [9.449, 0.382, 8.087], [4.343, 6.039, 6.152], [8.344, 2.953, 5.35], [7.719, 1.098, 11.659], [5.569, 2.771, 9.843], [5.33, 7.205, 12.324], [0.892, 5.282, 7.023], [4.426, 1.811, 6.11], [4.299, 2.592, 7.533], [5.72, 2.302, 5.262], [7.319, 1.734, 22.174], [0.39, 2.79, 18.423], [2.066, 0.591, 22.594], [0.017, 8.274, 18.457], [3.818, 1.741, 22.174], [5.753, 1.515, 18.587], [2.018, 0.237, 17.271], [2.063, 5.844, 22.602], [0.316, 2.994, 20.595], [9.066, 8.284, 22.543], [6.282, 1.824, 14.634], [6.119, 7.342, 16.678], [3.986, 2.382, 18.6], [5.571, 0.59, 22.597], [2.198, 4.223, 15.312], [5.747, 6.794, 19.027], [1.733, 9.595, 15.12], [7.519, 0.751, 18.262], [3.553, 1.433, 16.802], [0.313, 5.519, 20.787], [3.814, 6.994, 22.172], [5.494, 9.293, 12.707], [9.066, 9.652, 21.065], [7.047, 3.355, 15.592], [5.593, 5.394, 17.479], [8.947, 2.109, 18.68], [1.939, 5.253, 17.026], [9.322, 4.504, 19.042], [9.064, 5.842, 22.604], [0.315, 1.737, 22.175], [5.567, 9.655, 21.069], [6.05, 9.217, 14.661], [5.566, 5.846, 22.601], [8.826, 9.534, 18.981], [0.211, 9.462, 16.96], [2.174, 3.979, 18.631], [7.318, 0.269, 20.776], [5.565, 3.032, 22.549], [9.067, 3.029, 22.557], [2.065, 9.658, 21.065], [2.063, 8.285, 22.538], [0.315, 8.245, 20.585], [7.316, 6.991, 22.174], [0.315, 0.272, 20.779], [9.066, 4.401, 21.082], [7.325, 2.992, 20.596], [5.562, 8.287, 22.544], [3.539, 8.195, 13.584], [3.817, 8.246, 20.585], [8.898, 6.988, 18.042], [4.081, 8.009, 18.486], [3.645, 6.221, 17.613], [3.883, 8.666, 16.261], [7.503, 0.184, 15.027], [7.339, 4.221, 17.449], [7.321, 8.241, 20.587], [3.815, 5.518, 20.788], [7.183, 0.089, 12.855], [3.819, 0.272, 20.781], [5.566, 4.406, 21.079], [2.068, 3.032, 22.549], [9.485, 0.093, 14.833], [7.312, 9.732, 16.913], [2.197, 9.099, 18.719], [0.314, 6.993, 22.171], [5.289, 4.277, 15.782], [7.222, 8.094, 18.328], [9.065, 0.586, 22.595], [2.056, 1.381, 18.932], [7.318, 5.518, 20.788], [2.063, 4.405, 21.078], [3.818, 2.994, 20.592], [0.041, 4.311, 16.982], [9.831, 5.579, 17.988], [8.231, 3.551, 18.524], [2.331, 5.508, 14.459], [10.451, 2.673, 14.804], [5.053, 4.102, 18.854], [3.754, 7.401, 12.186], [4.026, 0.33, 13.077], [5.451, 8.437, 15.823], [7.822, 5.436, 12.063], [2.153, 6.82, 15.328], [0.761, 6.492, 18.057], [3.928, 2.423, 14.552], [0.141, 9.797, 15.427], [7.912, 1.704, 16.456], [5.553, 9.357, 18.896]]}, "run_times": ["melt and quench of 2 cells with the learned potential PET-MAD, 64 runs (160 atoms): 2,404 to 5,234 s each on 4 vCPUs (AMD EPYC, Intel Xeon).", "r²SCAN relaxation, 128 runs (160 atoms): 104 to 851 s each on 16 vCPUs (AMD EPYC, Intel Xeon).", "HSE06 single point, 4 runs (160 atoms): 372 to 573 s each on 16 vCPUs (AMD EPYC, Intel Xeon)."]}